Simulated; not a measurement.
{"formula": "La3NiPt8", "space_group": "Cm", "property": "Bader charges", "method": {"name": "r²SCAN, with Bader's analysis of the density", "program": "our DFT code", "known_error": "In our tests on over 100 crystals, our DFT code's and VASP's mean charges of an element differed by 0.01 e in the median, and by about 0.3 e at most, in perchlorates, where our DFT code's match a calculation with all the electrons."}, "notes": ["Sites are numbered by element in the order of the structure's list, and are given only where an element's atoms differ by 0.05 e or more.", "A Bader charge is not an oxidation state: in a salt it's usually smaller, and in an alloy it also counts how the atoms share the space.", "Our own script averages the atoms' charges, and gives any maximum of the density on a bond between two like atoms of a non-metal or metalloid to those atoms.", "Electrons between the atoms, as in an electride, count as an atom's unless the density has a maximum there.", "The values leave out spin–orbit coupling.", "The remaining notes are on the crystal's structure and ground state.", "r²SCAN can give a metal moments that are too large, or that the real one lacks, and can choose the wrong order."], "caution": "The crystal's structure or ground state is in some doubt; see the notes after the results.", "structure": {"cell": {"a": 9.427, "b": 5.492, "c": 9.511, "beta": 110.26}, "sites": [["La", "2a", 0, 0, 0], ["La", "2a", 0.1375, 0, 0.3904], ["La", "2a", 0.5384, 0, 0.564], ["Ni", "2a", 0.6189, 0, 0.9575], ["Pt", "2a", 0.0883, 0, 0.7076], ["Pt", "2a", 0.3305, 0, 0.9564], ["Pt", "2a", 0.5715, 0, 0.2177], ["Pt", "2a", 0.8318, 0, 0.4587], ["Pt", "4b", 0.3157, 0.2516, 0.2001], ["Pt", "4b", 0.3407, 0.2455, 0.7111]], "relaxed_in": "r²SCAN", "starting_structure": "a calculated one from the Alexandria database"}, "values": {"mean_charges_e": {"La": 1.61, "Ni": 0.16, "Pt": -0.62}, "charges_of_unlike_sites_e": {"Pt1": -0.6, "Pt2": -0.52, "Pt3": -0.64, "Pt4": -0.69, "Pt5": -0.64, "Pt6": -0.64}, "mean_basin_volumes_Å3": {"La": 19.4, "Ni": 15.4, "Pt": 19.7}}, "ground_state": {"method": "r²SCAN", "program": "our DFT code", "energy_above_hull_meV_per_atom": 78, "magnetic_order": "antiferromagnetic", "kind_of_order_is_decided_in_this_method": false}, "notes_on_the_results": {"notes": ["The remaining notes are on the crystal's structure and ground state.", "The crystal's relaxation began in space group R3m with 12 atoms in the primitive cell, and didn't keep that symmetry.", "The magnetic order is undecided, since the lowest states are too close to rank with confidence."]}, "run_times": {"this_property": ["Our DFT code, r²SCAN single point with Bader charges (24 atoms, 224 k-points, spin-polarised): 16 min on 16 vCPUs (Intel Xeon)."]}}